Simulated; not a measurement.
{"formula": "ScZrFeIr", "space_group": "F-43m", "property": "optical response and colour of a metal", "method": {"name": "r²SCAN", "program": "dft", "known_error": "In our tests on 21 metals, its reflectance near 633 nm missed the measured one by 4 percentage points in the median, but by 19 to 28 in copper, TiN and AuAl₂, and in an earlier test by 38 in VN."}, "notes": ["The spectrum is that of independent particles, without local fields or spin–orbit coupling. The free electrons' damping isn't calculated, but taken as 0.1 eV. The transitions between bands are smeared by 0.1 eV, and their lifetimes, which would smooth peaks and dips, are left out.", "A reflectance is a flat surface's at normal incidence, and the colour is that of its mirror reflection in daylight. They and ε are means over polarisations. The film is free-standing and has that mean ε, and the sunlight is AM1.5G. The sphere is far smaller than the wavelength, and a value for a range is a mean over photon energy. The dip is the lowest clear local minimum from 390 to 750 nm, and its place is only rough.", "These are the figures of the magnetic order that is given, and can change much with that order. The plasma energy and colour can be far off if the moments are false. Its magnetic order, with its orbitals, has less symmetry than the structure, and so adds to any difference between polarisations. Domains, or warmth, would average that part out.", "The lowest plasmon is taken as the first energy at which ε₁ rises through zero with an ε₂ under 2, or under 5 if that zero is sharp. The strongest peak of energy loss can lie far higher. Over 8 eV ε₁ often grazes zero, so the plasmon can be many eV wide, and another zero could have counted. Its energy hasn't been tested against measurement.", "The remaining notes are on the crystal's structure and ground state.", "r²SCAN puts the magnetic metals Cr, Fe and Co too low in energy beside many of their compounds, so one that has been made can seem unstable, most of all where that element is among its competing phases.", "r²SCAN can give a metal moments that are too large, or that the real one lacks, and can choose the wrong order."], "caution": "The crystal's structure or ground state is in some doubt; see the notes after the results.", "values": {"unscreened_plasma_energy_of_free_electrons_eV": 3.85, "lowest_plasmon_eV": 13.07, "interband_onset_eV": null, "reflectance_percent": {"450 nm": 48, "550 nm": 50, "633 nm": 51, "650 nm": 51}, "permittivity_at_633_nm": {"ε1": 5.3, "ε2": 21}, "dip_in_reflectance": {"wavelength_nm": 440, "reflectance_percent": 48}, "interband_ε2": {"0.5 eV": 47, "0.75 eV": 43, "1 eV": 32, "1.25 eV": 23, "1.5 eV": 22, "2 eV": 21, "3 eV": 19, "5 eV": 13}, "colour_CIELAB": {"L*": 76, "a*": 0, "b*": 1, "C*": 1}, "sunlight_absorbed_by_an_opaque_piece_percent": 45, "daylight_through_a_10_nm_film_percent": 22, "absorption_of_a_small_sphere_in_water_um2_per_um3": {"400 to 700 nm": 12, "700 to 1350 nm": 5.3}, "mean_interband_ε2_from_800_to_2500_nm": 33}, "structure": {"cell": {"a": 6.428}, "sites": [["Sc", "4a", 0, 0, 0], ["Zr", "4b", 0.5, 0.5, 0.5], ["Fe", "4c", 0.25, 0.25, 0.25], ["Ir", "4d", 0.75, 0.75, 0.75]], "relaxed_in": "r²SCAN", "starting_structure": "a calculated one from the Alexandria database"}, "ground_state": {"method": "r²SCAN", "program": "dft", "energy_above_hull_meV_per_atom": 95, "magnetic_order": "antiferromagnetic"}, "notes_on_the_results": {"notes": ["The mean ε₁ first rises through zero at 1.20 eV, but with an ε₂ of 25 that is too damped to count as a plasmon. The lowest zero that is sharp, or has little loss, is the plasmon at 13.07 eV.", "Up to 8 eV, the mean ε₂ of the transitions between bands has a local peak of 14 at 5.2 eV. It is already over 1 at 0.3 eV, the lowest energy that is looked at, so no onset is given. A clear window, in which it stays under 1 just above the plasmon, is looked for only where the plasmon lies under 5 eV.", "Between 0.5 and 5 eV, a small sphere of it in water absorbs with its most prominent peak at 4.28 eV, where its cross-section for each volume is 41 μm² per μm³ and ε is −0.61 + 9.2i for the polarisation that absorbs most. The sphere's plasmon needs ε₁ near −3.5 and a small ε₂.", "From 3.28 eV to 3.54 eV, ε₁ is negative for one polarisation and positive for another, and that is the widest of several such stretches. But to count as hyperbolic it has to be larger in size than ε₂ in both, and no such range is 0.05 eV wide. Within that stretch it comes nearest at 3.51 eV, where ε is −0.68 + 18i along c and 0.66 + 19i along b.", "The remaining notes are on the crystal's structure and ground state.", "In its magnetic order, a distortion strains the crystal by up to 0.4%, which is averaged out in the structure that is given."]}, "run_times": {"this_property": ["r²SCAN single point with independent-particle optics (8 atoms, 640 k-points, 320-point k-mesh for the optics, 137 bands, k·p interpolation between the k-points, spin-polarised): 2.8 min on 4 vCPUs (AMD EPYC)."]}}